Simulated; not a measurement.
{"formula": "NbGe", "space_group": "Cmcm", "property": "plasma frequency and Fermi velocity", "method": {"name": "r²SCAN", "program": "The DFT code and BoltzTraP2 26.3.1", "known_error": "In our tests on 28 metals, its plasma frequencies missed the measured ones by 13% in the median and were mostly too high, most of all in the magnets Fe and FeSn, at 1.7 and 2.6 times the measured."}, "notes": ["BoltzTraP2 interpolated the bands from 207 irreducible k-points. The sums over the Fermi surface are at 300 K, without spin–orbit coupling. The plasma frequency is Drude's, unscreened. All electrons are taken to have one mean free path λ, which isn't calculated. Correlations that make electrons heavier are left out."], "caution": "The crystal's structure or ground state is in some doubt; see the notes after the results.", "structure": {"cell": {"a": 3.419, "b": 9.53, "c": 12.744}, "sites": [["Nb", "4c", 0, 0.1221, 0.25], ["Nb", "8f", 0, 0.4351, 0.1101], ["Ge", "4c", 0, 0.8324, 0.25], ["Ge", "8f", 0, 0.1501, 0.0445]], "relaxed_in": "r²SCAN", "starting_structure": "a calculated one from the Alexandria database"}, "values": {"plasma_frequency_eV": 2.72, "rms_fermi_velocity_1e5_m_per_s": 3.45, "resistivity_times_mean_free_path_1e-16_ohm_m2": 24.8, "lowest_plasma_frequency_eV": 1.93, "highest_plasma_frequency_eV": 3.27, "resistivity_times_mean_free_path_along_best_axis_1e-16_ohm_m2": 16.7, "resistivity_times_mean_free_path_along_worst_axis_1e-16_ohm_m2": 46.9}, "ground_state": {"method": "r²SCAN", "program": "dft", "energy_above_hull_meV_per_atom": 74, "magnetic_order": "none"}, "notes_on_the_results": {"notes": ["The plasma frequency is 3.27 eV along a, 2.80 along c and 1.93 along b, with a root mean square of 2.72. On their own k-mesh, these sums have 0.41 states per eV and atom at the Fermi level.", "The resistivity times λ is 16.7 × 10⁻¹⁶ Ω m² along a, 25.3 along c and 46.9 along b, with a harmonic mean of 24.8.", "The remaining notes are on the crystal's structure and ground state.", "Another structure of this formula, one from Alexandria in space group P2_13, lies 5 meV per atom below the crystal."]}, "run_times": {"this_property": ["r²SCAN single point with band energies, 3 runs (12 atoms, 240 k-points): from 10 s (bands at 90 k-points) to 20 s (bands at 320 k-points) on 16 vCPUs (AMD EPYC), summing to 42 s.", "BoltzTraP2, band interpolation and Boltzmann transport, 2 runs (12 atoms, 9 bands): 4 s (90 irreducible k-points) and 4 s (207 irreducible k-points) on 4 vCPUs (AMD EPYC).", "Together these used 12 vCPU-minutes."]}}